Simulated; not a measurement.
{"formula": "AgBS2", "space_group": "C2/c", "property": "lattice thermal conductivity", "of": {"temperature_K": 300}, "method": {"name": "harmonic phonons by finite displacements in r²SCAN+rVV10", "program": "Our DFT code for the forces and phonopy 4.13 for the interpolation, with our own scripts for the force constants and sums", "known_error": "In our tests of r²SCAN, 11 of 136 crystals with a measured structure had an imaginary mode, and in 7 crystals whose lowest mode was at 20i to 73i cm⁻¹, VASP's lay within 9 cm⁻¹ of it."}, "notes": ["The remaining notes are on the crystal's structure and ground state.", "r²SCAN+rVV10 puts Cu's and Ag's filled d levels too high, so such a compound's gap is typically 0.6 to 1.1 eV too narrow, and can close."], "caution": "The crystal's structure or ground state is in some doubt; see the notes after the results.", "values": {"conductivity_W_per_m_K": null}, "structure": {"cell": {"a": 7.74, "b": 8.542, "c": 5.174, "beta": 120.53}, "sites": [["Ag", "4e", 0, 0.086, 0.25], ["B", "4e", 0, 0.4944, 0.25], ["S", "8f", 0.1495, 0.3806, 0.6196]], "relaxed_in": "r²SCAN+rVV10", "starting_structure": "a calculated one from the Alexandria database"}, "ground_state": {"method": "r²SCAN+rVV10", "program": "our DFT code", "energy_above_hull_meV_per_atom": 58, "magnetic_order": "none"}, "notes_on_the_results": {"notes": ["No conductivity was calculated, since the Boltzmann equation needs every phonon to be real.", "There are imaginary modes at 3 of the 6 wavevectors that were calculated. The lowest calculated mode is 13i cm⁻¹ at Γ. It has 50% of its kinetic energy on S and 41% on Ag, and moves the atoms mostly along c. So the crystal would probably distort at 0 K, unless zero-point motion prevents it. Heat can make such a structure stable, which harmonic phonons can't show.", "The remaining notes are on the crystal's structure and ground state.", "The crystal's relaxation moved far from the starting structure.", "The crystal's strongest bonds, judged by their lengths, formed layers before its relaxation, and now form a three-dimensional network.", "The crystal lies 58 meV per atom above another structure of this formula, one from our own calculations in space group Ima2."]}, "run_times": {"this_property": ["Our DFT code, r²SCAN+rVV10 single point (8 atoms, 192 k-points): 16 s on 4 vCPUs (AMD EPYC).", "Our DFT code, r²SCAN+rVV10 single point, 57 runs: from 6 s (8 atoms, 192 k-points) to 22 s (16 atoms, 96 k-points) on 16 vCPUs (AMD EPYC), summing to 13 min.", "Our DFT code, r²SCAN DFPT permittivity and Born charges with their ground state (8 atoms, 96 k-points, further k-points of its own for the field's response): 18 s on 16 vCPUs (AMD EPYC).", "phonopy, phonon spectrum and thermal properties from given force constants (8 atoms): 2 s on 4 vCPUs (Intel Xeon).", "phonopy, phonon density of states from given force constants (8 atoms): 2 s on 4 vCPUs (Intel Xeon).", "Together these used 3.4 vCPU-hours."]}}